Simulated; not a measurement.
{"formula": "Sc6ZnIn5", "space_group": "Cmmm", "property": "orbital make-up of the electronic states", "method": {"name": "r²SCAN, with Löwdin's projections of the states", "program": "our DFT code", "known_error": "In our tests on 61 crystals, our DFT code and VASP agreed within 0.05 eV on a centre and 1 point on a share nine times in ten, but another choice of orbitals often changes a share by 10 to 60% of itself, and typically moves a centre by 0.1 eV, or by 0.3 for an early metal's d and 0.7 for a metal's p."}, "notes": ["Our DFT code projects the states on free atoms' orbitals, made orthogonal by Löwdin's method, and our own script averages over energy, so counts and shares are approximate.", "A shell's centre is the mean energy of the middle 80% of its filled states, over all its element's atoms, and its marks are the means around their 10% and 90% points. Its count includes its share of the bonds, so a formally empty shell has one too.", "In our tests against measurement (in arXiv:1505.05245 and arXiv:2007.11150), r²SCAN put the d states of Zn and Cd 1.6 to 3.2 eV too high.", "Energies are from the Fermi level, and states are counted down to −17 eV. A shell may have gaps between its marks, so its centre is a mean and needn't be a level. Weight in a distant band can pull a mark far out, and the centre too.", "Densities of states are of both spins, and are converged to about 5%, except beside narrow peaks and in dips. Those at the Fermi level are averaged over about 0.1 eV, so beside a steep edge they take in its tail.", "The rest of the states lies in shells that aren't named, such as most elements' outer s, or in no orbital, as between the atoms. Most metals' empty p shells aren't projected on, so their neighbours' counts and shares take in part of that weight.", "The d shell of Sc is wide enough to take in part of the neighbours' states, so its weight in the filled states and at the Fermi level can be too high.", "These states are calculated without spin–orbit coupling, which would split In 5p.", "The remaining notes are on the crystal's structure and ground state.", "r²SCAN can give a metal moments that are too large, or that the real one lacks, and can choose the wrong order."], "values": {"filled_shells": {"Sc 3d": {"electrons_per_atom": 1.9, "centre_eV": -1.43, "lower_mark_eV": -4.6, "upper_mark_eV": -0.3}, "Zn 3d": {"electrons_per_atom": 9.9, "centre_eV": -7.15, "lower_mark_eV": -7.3, "upper_mark_eV": -7.1}, "In 5s": {"electrons_per_atom": 1.2, "centre_eV": -5.95, "lower_mark_eV": -8.0, "upper_mark_eV": -2.9}, "In 5p": {"electrons_per_atom": 2.6, "centre_eV": -2.49, "lower_mark_eV": -6.1, "upper_mark_eV": -0.7}}, "states_at_the_fermi_level_per_eV_per_atom": 0.49, "mean_states_per_eV_per_atom_in_ranges_from_the_fermi_level": {"−1.5 to 0 eV": 0.64, "−0.3 to 0 eV": 0.53, "0 to 0.3 eV": 0.56, "0 to 1.5 eV": 0.74}, "shares_at_the_fermi_level_percent": {"Sc 3d": 74, "In 5p": 16, "In 5s": 1, "the rest": 9}, "states_at_the_fermi_level_per_eV_per_atom_of_its_element": {"Sc 3d": 0.73, "Zn 3d": 0.009, "In 5s": 0.017, "In 5p": 0.19}}, "structure": {"cell": {"a": 4.519, "b": 13.579, "c": 8.47}, "sites": [["Sc", "4k", 0, 0, 0.2421], ["Sc", "8n", 0, 0.3353, 0.2451], ["Zn", "2b", 0.5, 0, 0], ["In", "2c", 0.5, 0, 0.5], ["In", "4i", 0, 0.1638, 0], ["In", "4j", 0, 0.1668, 0.5]], "relaxed_in": "r²SCAN", "starting_structure": "a calculated one from the Alexandria database"}, "ground_state": {"method": "r²SCAN", "program": "our DFT code", "energy_above_hull_meV_per_atom": 18, "magnetic_order": "antiferromagnetic"}, "notes_on_the_results": {"notes": ["Within 1.5 eV of the Fermi level the density of states, per eV and atom and averaged over about 0.1 eV, is highest (1.04) at +0.80 eV. Within 1.5 eV of the Fermi level it is lowest (0.46) at −0.05 eV."]}, "run_times": {"this_property": ["Our DFT code, r²SCAN single point with density of states (12 atoms, 320 k-points, 1,800-point k-mesh for the density of states, spin-polarised): 3.4 min on 16 vCPUs (AMD EPYC)."]}}